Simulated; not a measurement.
{"formula": "Sr2OsO5", "space_group": "Pnma", "property": "refractive index and optical absorption", "method": {"name": "r²SCAN by independent particles, moved to HSE06's gap, without excitons, local fields, phonons or spin–orbit coupling", "program": "dft"}, "notes": ["Optical spectrum by independent particles, in the DFT code with r²SCAN, without excitons, local fields, phonons or spin–orbit coupling. Every transition is moved up by 1.03 eV, which makes the least direct gap 1.16 eV, as in HSE06. That is also its band gap.", "The remaining notes are on the crystal's structure and ground state.", "The ground state's band edges weren't searched for again with spin–orbit coupling, so its gap with that may be too wide. The ground state's two gaps alone don't show whether spin–orbit coupling has inverted the bands.", "The magnetic orders were compared without spin–orbit coupling, which is strong on Os, and can change which is lowest.", "r²SCAN can choose the wrong magnetic order, or give one to a crystal that really has none."], "caution": "Some of these results are doubtful; see the notes after them.", "structure": {"cell": {"a": 7.198, "b": 5.419, "c": 11.087}, "sites": [["Sr", "4c", 0.0121, 0.25, 0.219], ["Sr", "4c", 0.3396, 0.25, 0.9169], ["Os", "4c", 0.3253, 0.25, 0.561], ["O", "4a", 0, 0, 0], ["O", "4c", 0.2151, 0.25, 0.3969], ["O", "4c", 0.4618, 0.25, 0.7064], ["O", "8d", 0.1678, 0.0019, 0.611]], "relaxed_in": "r²SCAN", "starting_structure": "a calculated one from the Materials Cloud three-dimensional crystals database, as copied in the data set Massive Atomic Diversity"}, "values": {"refractive_index_at_589_nm": null, "onset_of_direct_absorption_at_1_per_μm_eV": null}, "ground_state": {"method": "r²SCAN", "program": "dft", "energy_above_hull_meV_per_atom": 18, "magnetic_order": "antiferromagnetic"}, "notes_on_the_results": {"notes": ["The unshifted direct gap is under 0.15 eV. The dipoles grow as one over that gap, and a shift doesn't shrink them, so the absorption near the edge can be far too high. So none of the figures in these notes is given as a value.", "The transition across r²SCAN's least direct gap is weak: its Kane energy 2|p|²/m is 0.09 eV, as a mean over polarisations (0.23 along a, 0.03 along b and 0.02 along c). That is summed over the 2 transitions within about 0.03 eV of the lowest. The first one at that point whose mean Kane energy is 1 eV or more lies 3.02 eV higher. But absorption is strong just above that gap, from transitions at other k-points, so this one doesn't describe the edge, which is given no Kane energy.", "Averaged over polarisations, absorption reaches 1 per μm (10⁴ cm⁻¹) at 1.16 eV, which is at the band gap of 1.16 eV, and 10 per μm at 1.18 eV. At 589 nm (2.10 eV) it is 40 per μm.", "The polarisations' onsets lie close together: their spread, from where one reaches 1 per μm to where all do, is 0.03 eV.", "Up to 8 eV, the mean ε₂ has peaks of 23 at 1.3 eV and 7.2 at 4.5 eV.", "With the ions held, the mean permittivity is 11.66 in the static limit, for a long-wave index of 3.42 and a birefringence of 1.436. At 589 nm the mean refractive index is 1.62 (1.47 along a, 1.90 along b and 1.86 along c), with a birefringence of 0.836. That photon's energy lies above the direct gap, so the index there is the real part of a complex one, and can change fast with the wavelength. The mean index doesn't rise from 656 nm to 486, where it is 1.90 and 1.29, so it has no Abbe number.", "Sunlight (AM1.5G) offers 41.9 mA/cm² above the band gap of 1.16 eV, of which a film 500 nm thick on a mirror, with no reflection at its front, absorbs 41.7. With only the radiative loss of a perfect absorber with that gap, the film's efficiency would be 33.3%.", "The shift exceeds the gap that it corrects, so the strength of the absorption near the edge is uncertain. In a magnet one shift for all transitions is crude, and those within an ion's own shell, which colour many such crystals, are missing. Its magnetic order, with its orbitals, has less symmetry than the given structure, and so adds to any difference between polarisations. Domains, or warmth, would average that part out. If p, d or f levels of Os form a band edge, spin–orbit coupling mixes them, which can brighten a weak or forbidden transition, though not one that parity forbids.", "The order of its spins splits polarisations that the given structure makes alike, so the spread of the onsets is unsure, and the birefringence may owe something to that order.", "HSE06 can hold up moments and open a false gap in a compound of a 4d or 5d metal that is really a metal, as many ruthenates and molybdates are.", "The remaining notes are on the crystal's structure and ground state.", "The crystal lies 18 meV per atom above another structure of this formula, one from our own calculations in space group C2/m.", "In its magnetic order, a distortion strains the crystal by up to 0.2% and shifts atoms by up to 0.06 Å, which is averaged out in the structure that is given.", "Without a U, the gap in r²SCAN of a compound with moments on an open d shell can be several times too narrow."], "on_the_method": {"known_error": "Our tests don't cover a spectrum that fails its checks."}}, "run_times": {"this_property": ["HSE06 single point with band energies (64 atoms, 8 k-points, bands at 3 k-points, spin-polarised): 3.0 min on 32 vCPUs (AMD EPYC).", "PBEsol+U single point, 6 runs (64 atoms, 4 k-points, spin-polarised): 9 to 22 s each on 16 vCPUs (AMD EPYC), summing to 98 s.", "PBEsol+U search for the lowest filling of the orbitals (64 atoms, 4 k-points, spin-polarised, light settings): 7.7 min on 16 vCPUs (AMD EPYC).", "HSE06 single point with band energies (64 atoms, 8 k-points, bands at 3 k-points, spin-polarised): 2.6 h on 32 vCPUs (AMD EPYC).", "r²SCAN single point with independent-particle optics (64 atoms, 48 k-points, 306 empty bands, spin-polarised): 3.5 h on 32 vCPUs (AMD EPYC).", "r²SCAN single point with independent-particle optics (64 atoms, 48 k-points, 1 k-point for the optics, 193 empty bands, spin-polarised): 6.7 min on 16 vCPUs (AMD EPYC).", "Together these used 200 vCPU-hours."]}}